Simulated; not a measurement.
{"formula": "InGaP2", "space_group": "I-42d", "property": "Seebeck coefficient against doping and temperature", "of": {"carriers": "holes"}, "method": {"name": "Boltzmann equation at a constant relaxation time, on r²SCAN's bands with spin–orbit coupling", "program": "The DFT code and BoltzTraP2 26.3.1"}, "notes": ["BoltzTraP2 interpolated the bands from 243 k-points that symmetry leaves distinct, and misses further points near the edges by about 2 meV.", "Each mass is that of one parabolic band with as many holes and the same conductivity or Seebeck coefficient.", "The values without an axis are for grains of all orientations side by side.", "While one sign of carrier conducts, the coefficient depends on how the relaxation time changes with energy, and not on its length. The second set of values has scattering in proportion to the density of states, which in doped crystals missed measurements by more, nearly always falling short, and sometimes had the wrong sign.", "The highest power factor is sought among the dopings of 10¹⁷ to 10²¹ per cm³ that give the coefficient the carriers' own sign, and leave the Fermi level within 0.5 eV of the gap.", "Doping only moves the Fermi level in the static crystal's bands, which is crude at 10²¹ per cm³. Phonon drag and polarons are left out, and whether the crystal can be so doped or so heated isn't calculated.", "The remaining notes are on the crystal's structure and ground state.", "The gap in r²SCAN is typically 20 to 30% too narrow, by our tests."], "caution": "Some of these results are doubtful; see the notes after them.", "values": {"net_doping_per_cm3": [1e+18, 1e+19, 1e+20, 1e+21], "seebeck_coefficient_microvolt_per_K": {"300 K": [512, 319, 154, 45], "600 K": [626, 428, 240, 87], "900 K": [684, 486, 292, 121]}, "seebeck_coefficient_with_scattering_by_density_of_states_microvolt_per_K": {"300 K": [418, 231, 95, 25], "600 K": [546, 350, 175, 53], "900 K": [613, 416, 228, 78]}, "seebeck_coefficient_by_axis_microvolt_per_K": {"a": {"300 K": [512, 319, 154, 45], "600 K": [626, 429, 240, 87], "900 K": [685, 487, 293, 121]}, "c": {"300 K": [511, 318, 153, 44], "600 K": [624, 427, 238, 86], "900 K": [683, 485, 291, 121]}}, "conductivity_over_relaxation_time_1e18_per_ohm_m_s": {"300 K": [0.053, 0.53, 5.2, 52], "600 K": [0.053, 0.53, 5.3, 52], "900 K": [0.052, 0.52, 5.2, 51]}, "conductivity_over_relaxation_time_by_axis_1e18_per_ohm_m_s": {"a": {"300 K": [0.052, 0.52, 5.1, 52], "600 K": [0.052, 0.52, 5.2, 51], "900 K": [0.052, 0.52, 5.2, 50]}, "c": {"300 K": [0.055, 0.55, 5.4, 53], "600 K": [0.054, 0.54, 5.4, 52], "900 K": [0.053, 0.53, 5.3, 51]}}, "undoped_seebeck_coefficient_microvolt_per_K": {"900 K": -472}, "undoped_seebeck_coefficient_with_scattering_by_density_of_states_microvolt_per_K": {"900 K": -861}, "undoped_seebeck_coefficient_by_axis_microvolt_per_K": {"a": {"900 K": -487}, "c": {"900 K": -441}}, "undoped_conductivity_over_relaxation_time_1e18_per_ohm_m_s": {"900 K": 0.00032}, "undoped_conductivity_over_relaxation_time_by_axis_1e18_per_ohm_m_s": {"a": {"900 K": 0.00032}, "c": {"900 K": 0.00031}}, "undoped_carriers_of_each_sign_per_cm3": {"900 K": 1600000000000000.0}, "fermi_level_below_the_valence_band_top_eV": {"300 K": [-0.08, -0.01, 0.07, 0.27], "600 K": [-0.22, -0.1, 0.03, 0.26], "900 K": [-0.4, -0.22, -0.03, 0.24]}, "conductivity_mass_in_electron_masses": {"300 K": [0.53, 0.53, 0.54, 0.54], "600 K": [0.54, 0.54, 0.54, 0.55], "900 K": [0.54, 0.54, 0.54, 0.56]}, "seebeck_mass_in_electron_masses": {"300 K": [1.2, 1.2, 1.4, 1.5], "600 K": [1.4, 1.4, 1.4, 1.5], "900 K": [1.5, 1.5, 1.5, 1.5]}, "highest_power_factor_over_relaxation_time_1e10_W_per_m_K2_s": {"300 K": 14, "600 K": 41, "900 K": 75}, "doping_at_that_power_factor_per_cm3": {"300 K": 3e+20, "600 K": 5e+20, "900 K": 8e+20}, "seebeck_coefficient_at_that_power_factor_microvolt_per_K": {"300 K": 101, "600 K": 128, "900 K": 133}, "gap_of_these_bands_eV": 1.57}, "structure": {"cell": {"a": 5.69, "c": 11.279}, "sites": [["In", "4a", 0, 0, 0], ["Ga", "4b", 0, 0, 0.5], ["P", "8d", 0.2771, 0.25, 0.125]], "relaxed_in": "r²SCAN", "starting_structure": "a calculated one from the Alexandria database"}, "ground_state": {"method": "r²SCAN", "program": "dft", "energy_above_hull_meV_per_atom": 12, "magnetic_order": "none"}, "notes_on_the_results": {"notes": ["The bands have a gap of 1.57 eV, against a gap of 1.60 eV without spin–orbit coupling.", "Within 0.3 eV of their top, the valence bands have maxima at Γ (one valley, shared by 2 bands) and at Γ (one valley, 0.10 eV lower).", "The undoped values hang on the gap, and the coefficient above all on the assumption that electrons and holes have the same relaxation time. At 900 K they hold only for a perfect crystal, since a real one's defects can outnumber so few carriers. At 900 K the coefficient can be tens of μV/K off, since the sums count no state over 18 kT from the Fermi level. At 300 and 600 K the gap is too wide for the sums to give them.", "The remaining notes are on the crystal's structure and ground state.", "Learned potentials relaxed some other structures of this formula and put them higher, and DFT didn't calculate them, so one may still be lower."], "on_the_method": {"known_error": "In our only tests with gaps over 1 eV in r²SCAN, on three oxides and TiCoSb, whose gaps reach 2.2 eV, it fell short of all 14 measured coefficients, typically by a third."}}, "run_times": {"this_property": ["r²SCAN+SOC single point with band energies, 4 runs (8 atoms, 75 k-points): from 10 s (bands at 19 k-points) to 27 s (bands at 118 k-points) on 16 vCPUs (AMD EPYC), summing to 78 s.", "BoltzTraP2, band interpolation and Boltzmann transport (8 atoms, 20 bands, 243 irreducible k-points): 11 s on 4 vCPUs (AMD EPYC).", "BoltzTraP2, band interpolation and search for valleys (8 atoms, 20 bands, 243 irreducible k-points): 11 s on 4 vCPUs (AMD EPYC).", "Together these used 22 vCPU-minutes."]}}